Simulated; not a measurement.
{"formula": "Li5AlO4", "space_group": "Pmmn", "property": "electric field gradients and quadrupole couplings", "method": {"name": "r²SCAN", "program": "dft", "known_error": "In our tests on 74 crystals, 83 quadrupole couplings of various elements lay typically 10% from the measured ones, and within 25% four times in five, though small ones can be far off."}, "notes": ["The gradients are for atoms at rest. Vzz is the tensor's principal value of largest size. A coupling is the size of eQVzz/h, for the isotope's tabulated quadrupole moment Q (Stone, IAEA, INDC(NDS)-0833, 2021). A site's number counts its element's sites in the structure's order.", "The remaining notes are on the crystal's structure and ground state.", "A real form can lie above another if it is made at high pressure or temperature. DFT can also misrank two forms, as r²SCAN puts rutile above anatase, and hcp Co above bcc.", "The gap in r²SCAN is typically 20 to 30% too narrow, by our tests."], "caution": "Some of these results are doubtful; see the notes after them.", "values": {"sites": {"Li1": {"Vzz_1e21_V_per_m2": 0.047, "asymmetry": 0.92, "isotope": "7Li", "quadrupole_coupling_size_MHz": 0.046, "highest_NQR_line_MHz": 0.026}, "Li2": {"Vzz_1e21_V_per_m2": 0.22, "asymmetry": 0.62, "isotope": "7Li", "quadrupole_coupling_size_MHz": 0.217, "highest_NQR_line_MHz": 0.115}, "Al": {"Vzz_1e21_V_per_m2": 0.87, "asymmetry": 0.63, "Vzz_axis": "along c", "isotope": "27Al", "quadrupole_coupling_size_MHz": 3.09, "highest_NQR_line_MHz": 0.868}, "O1": {"Vzz_1e21_V_per_m2": 1.49, "asymmetry": 0.07, "isotope": "17O", "quadrupole_coupling_size_MHz": 0.922, "highest_NQR_line_MHz": 0.276}, "O2": {"Vzz_1e21_V_per_m2": -1.02, "asymmetry": 0.74, "isotope": "17O", "quadrupole_coupling_size_MHz": 0.629, "highest_NQR_line_MHz": 0.174}}}, "structure": {"origin_choice": 2, "cell": {"a": 6.272, "b": 6.386, "c": 4.594}, "sites": [["Li", "2a", 0.25, 0.25, 0.2062], ["Li", "8g", 0.011, 0.5524, 0.2544], ["Al", "2b", 0.25, 0.75, 0.7752], ["O", "4e", 0.25, 0.5173, 0.9847], ["O", "4f", 0.5133, 0.25, 0.4308]], "relaxed_in": "r²SCAN", "starting_structure": "a calculated one from the Materials Project"}, "ground_state": {"method": "r²SCAN", "program": "dft", "energy_above_hull_meV_per_atom": 6, "magnetic_order": "none"}, "notes_on_the_results": {"notes": ["By Löwdin's projections, Al's p orbital along the axis of Vzz holds 0.47 electrons, and the two across it 0.48 each on average. These counts move charge from anions to cations, so they compare only between sites with like neighbours, and to about 0.03 electron. In our tests an imbalance of under 0.2 electron followed the gradient poorly.", "Where the asymmetry is near 1, Vzz's sign and axis say little.", "The remaining notes are on the crystal's structure and ground state.", "The crystal lies 6 meV per atom above another structure of this formula, one from the Materials Project in space group Pbca."]}, "run_times": {"this_property": ["r²SCAN single point with electric field gradients (20 atoms, 200 k-points): 9 s on 4 vCPUs (AMD EPYC).", "r²SCAN single point (20 atoms, 200 k-points): 14 s on 4 vCPUs (AMD EPYC).", "Together these used 92 vCPU-seconds."]}}